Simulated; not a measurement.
{"property": "core-level binding energies and their shifts (XPS)", "surface": "bare TiN(100)", "species": "Hhfac (hexafluoroacetylacetone (enol)), after a reaction on the surface. It is split into C5H2F5O2 (bonded to the surface's Ti) and F (bonded to the surface's Ti). Within the adsorbate 1 C–F bond opened.", "structure_from": "r²SCAN+rVV10 in our DFT code relaxed it, after a search with a learned potential. That search was for the whole adsorbate and met this product on the way, so other products may lie lower, and the barrier to it wasn't calculated. In that functional it lies at -4.20 eV from the clean slab and the free adsorbate.", "series": ["Core levels of the products of the adsorption of the β-diketones on bare TiN(100), changing the end groups", "Core levels of the products of the adsorption of Hhfac on the bare (100) faces of cubic nitrides and carbides, changing the compound", "Core levels of the products of the adsorption of Hhfac on the metals, nitrides and oxides that meet in selective deposition, changing the surface"], "slab": "The slab was cut from the bulk crystal, with 4 atomic layers. The lowest 2 are held at the bulk's places. Here its cell has 52 Ti, 52 N, 2 O, 5 C, 6 F and 2 H in all, on 1.16 nm², which makes 0.86 of the added species per nm².", "definition": "A binding energy is the energy that takes one electron out of that atom's core shell, with the other electrons relaxed and the nuclei held, as in the main line of an X-ray photoelectron spectrum (XPS). It counts from the Fermi level. For a shift from a gas, the clean face's work function is added. A shift is this line less the other, so that a positive one is a higher binding energy. Its initial-state part is the change in the depth of the shell's Kohn–Sham level without a hole, and its final-state part is the rest, which is negative where the hole is better screened. Satellites, multiplets and vibrations are left out.", "method": "Plane-wave PAW DFT in VASP 6.6.1, in r²SCAN, RPBE and PBEsol, all on that one structure, with a cutoff of 450 eV, real-space projectors, Gaussian smearing of 0.15 eV, a Γ-centred 3×3 mesh, and the Coulomb kernel cut off across the vacuum. The PAW files are Ti_sv, N_GW, O, C, F and H. Each energy is the difference of two self-consistent total energies, with and without the hole (ΔSCF). The hole is spherical and has no spin, and the rest of the core is frozen. The runs have no spin. The electron goes to the Fermi level. Our own classical correction, for a charge and its mirror image with the calculated dipole, takes out the repulsion of the hole's periodic images. Charges are Bader's, from critic2, and count the hole's own. They're only a rough guide to a shift, since a hole makes its atom's basin swell, and the border between two atoms of one element moves easily. So a species' gain of Bader electrons overstates what the hole draws from the slab, most of all where its atom is bonded to the surface. A bond here is a distance within about 0.4 Å of the sum of two covalent radii.", "scale": "The calculation gives only differences, so each functional is made to match one measured line of each element, which no shift depends on: F 1s at 694.31 eV in HF gas (as given by Beach, 1985); O 1s at 539.9 eV in H2O gas (as given by Ozaki et al., 2016); C 1s at 290.84 eV in CH4 gas (as given by Wang and Chong, 2025); Ti 2p3/2 at 453.8 eV from the Fermi level in titanium (as given by the X-Ray Data Booklet); N 1s at 405.52 eV in NH3 gas (as given by Jana and Herbert, 2023).", "known_errors": "Our lab check was on faces of metals, clean and with atoms or small molecules. r²SCAN missed 19 measured shifts of the substrate's own top atoms by 0.07 eV on average, or 20% of their mean size (RPBE by 0.06 eV and PBEsol by 0.06 eV), and by 0.1 at most, and had the right sign in 15 of the 15 of 0.2 eV or more. It missed 34 binding energies by 0.20 eV on average, or 0.05% (RPBE by 0.26 eV and PBEsol by 0.27 eV), and by 0.7 at most. In a change of those from one species or surface to another it missed by 0.29 eV, or 23% of the changes' mean size. That met our own marks. It had no case like this one, with such a species on this sort of substrate, so these values' errors may be larger. The scale of Ti is set in a metallic crystal, and carries over to other materials less well. On such scales r²SCAN's binding energies of gases were off from measurements by -0.1 to +0.1 eV for Sn, -1.2 to -0.3 eV for Ti, -1.1 to -0.3 eV for Cr, +0.3 to +0.4 eV for Fe and +0.2 to +0.9 eV for Co (at most 0.3%), and no other element was tested. A distance between such a line and another element's has that error too, and shifts between like compounds should be surer. On the molecules by which we chose the PAW files, r²SCAN's shifts differed on average from those of all-electron PySCF, whose whole core relaxes, by 0.03 eV for F (3%; 8 molecules; 0.01 eV in the final-state part alone), 0.03 eV for O (2%; 8 molecules; 0.05 eV in the final-state part alone), 0.05 eV for C (1%; 10 molecules; 0.03 eV in the final-state part alone), 0.09 eV for Ti (3%; 3 molecules; 0.10 eV in the final-state part alone) and 0.04 eV for N (1%; 8 molecules; 0.02 eV in the final-state part alone). In tests on Al, Cu or Ru, a line moved by 0.02 eV on average and 0.07 at most with the holes twice as far apart, at the same coverage (6 holes, in PBEsol); by 0.01 eV on average and 0.02 at most with a finer k-mesh (6 holes, in PBEsol); by 0.04 eV on average and 0.14 at most with a cutoff of 600 eV and exact projectors (6 holes, in r²SCAN). At the top of a tall species the holes' distance moved one by 0.11 eV. No thicker slab of a metal was tested. No shift of a surface species from a free molecule was checked against measurements, and such a one also has the error of the face's vacuum level. The lines are for this coverage, and include the field of the species in the other cells. In three PBEsol tests outside metals, a quarter of the coverage moved a line by 0.14 to 0.37 eV, or 14 to 27% of the species' change to the vacuum level. A line also depends on its structure: bonds 0.02 Å shorter moved one molecule's Hf 4f by 0.22 eV.", "not_calculated": "The lines of 1 further sort of atom in or beside the species.", "substrate": {"about": "Its own lines are of a hole in a supercell of 128 atoms of the bulk crystal, at the slab's calculated lattice. The scales' crystals have lattices of their own, so even a pure metal's line can differ a little from the one that sets its scale.", "binding_energy_eV": {"Ti 2p3/2": {"r²SCAN": 454.73, "RPBE": 454.75, "PBEsol": 454.76}, "N 1s": {"r²SCAN": 397.22, "RPBE": 397.22, "PBEsol": 397.43}}, "clean_face's_work_function_eV": {"r²SCAN": 2.71, "RPBE": 2.63, "PBEsol": 2.91}, "work_function_with_the_species_in_r²SCAN_eV": 3.66}, "lines": [{"line": "F 1s", "atom": "F1", "which_is": "F, bonded to Ti of the surface", "atoms_like_it_with_itself": 1, "bond_lengths_ang": {"surface Ti": [1.82]}, "height_over_the_clean_face's_outermost_heavy_atom_ang": 1.9, "binding_energy_eV": {"r²SCAN": 683.95, "RPBE": 683.83, "PBEsol": 683.88}, "shifts": [{"from": "free Hhfac's F bonded to C (the mean of 3 such atoms, at 694.56 eV in r²SCAN, which lie from 694.52 to 694.63)", "eV": {"r²SCAN": -7.9, "RPBE": -7.88, "PBEsol": -7.74}, "initial-state_part_in_r²SCAN_eV": -4.37, "final-state_part_in_r²SCAN_eV": -3.53}], "in_r²SCAN": {"bader_charge_without_and_with_the_hole_e": [-0.7, -0.01], "species'_gain_of_bader_electrons_with_the_hole": 0.38, "correction_for_the_hole's_images_already_included_eV": -0.03}}, {"line": "O 1s", "atom": "O2", "which_is": "O in C5H2F5O2, bonded to C, and to Ti of the surface", "atoms_like_it_with_itself": 1, "bond_lengths_ang": {"C": [1.33], "surface Ti": [2.06]}, "hydrogen_bonds": ["accepted from O, 1.64 Å from the H"], "height_over_the_clean_face's_outermost_heavy_atom_ang": 2.1, "binding_energy_eV": {"r²SCAN": 532.05, "RPBE": 531.9, "PBEsol": 532.02}, "shifts": [{"from": "free Hhfac's O bonded to C", "eV": {"RPBE": -4.17, "PBEsol": -4.02}, "initial-state_part_in_r²SCAN_eV": -2.0, "final-state_part_in_r²SCAN_eV": -2.15}], "in_r²SCAN": {"bader_charge_without_and_with_the_hole_e": [-1.24, -0.75], "species'_gain_of_bader_electrons_with_the_hole": 0.53, "correction_for_the_hole's_images_already_included_eV": -0.03}}, {"line": "C 1s", "atom": "C3", "which_is": "C in C5H2F5O2, bonded to 2 C and O", "atoms_like_it_with_itself": 2, "bond_lengths_ang": {"C": [1.34, 1.43], "O": [1.38]}, "height_over_the_clean_face's_outermost_heavy_atom_ang": 3.1, "binding_energy_eV": {"r²SCAN": 287.09, "RPBE": 286.87, "PBEsol": 286.97}, "shifts": [{"from": "free Hhfac's C bonded to O and 2 C (the one at 294.33 eV in r²SCAN, 1.31, 1.36 and 1.52 Å from its heavy neighbours)", "eV": {"r²SCAN": -4.53, "RPBE": -4.51, "PBEsol": -4.39}, "initial-state_part_in_r²SCAN_eV": -2.5, "final-state_part_in_r²SCAN_eV": -2.03}], "in_r²SCAN": {"bader_charge_without_and_with_the_hole_e": [0.71, -0.67], "species'_gain_of_bader_electrons_with_the_hole": 0.73, "correction_for_the_hole's_images_already_included_eV": -0.02}}, {"line": "F 1s", "atom": "F4", "which_is": "F in C5H2F5O2, bonded to C, and to Ti of the surface", "atoms_like_it_with_itself": 1, "bond_lengths_ang": {"C": [1.41], "surface Ti": [2.38]}, "height_over_the_clean_face's_outermost_heavy_atom_ang": 2.2, "binding_energy_eV": {"r²SCAN": 688.07, "RPBE": 687.81, "PBEsol": 687.84}, "shifts": [{"from": "free Hhfac's F bonded to C (the mean of 3 such atoms, at 694.42 eV in r²SCAN)", "eV": {"r²SCAN": -3.64, "RPBE": -3.74, "PBEsol": -3.63}, "initial-state_part_in_r²SCAN_eV": -1.01, "final-state_part_in_r²SCAN_eV": -2.63}], "in_r²SCAN": {"bader_charge_without_and_with_the_hole_e": [-0.68, 0.01], "species'_gain_of_bader_electrons_with_the_hole": 0.57, "correction_for_the_hole's_images_already_included_eV": -0.02}}, {"line": "O 1s", "atom": "O5", "which_is": "O in C5H2F5O2, bonded to H and C, and to Ti of the surface", "atoms_like_it_with_itself": 1, "bond_lengths_ang": {"H": [1.0], "C": [1.38], "surface Ti": [2.24]}, "hydrogen_bonds": ["donated to O, 1.64 Å from the H"], "height_over_the_clean_face's_outermost_heavy_atom_ang": 2.1, "binding_energy_eV": {"r²SCAN": 534.13, "RPBE": 533.95, "PBEsol": 533.97}, "shifts": [{"from": "free Hhfac's O bonded to H and C", "eV": {"r²SCAN": -3.6, "RPBE": -3.64, "PBEsol": -3.52}, "initial-state_part_in_r²SCAN_eV": -1.65, "final-state_part_in_r²SCAN_eV": -1.95}], "in_r²SCAN": {"bader_charge_without_and_with_the_hole_e": [-1.27, -0.79], "species'_gain_of_bader_electrons_with_the_hole": 0.45, "correction_for_the_hole's_images_already_included_eV": -0.04}}, {"line": "F 1s", "atom": "F6", "which_is": "F in C5H2F5O2, bonded to C", "atoms_like_it_with_itself": 4, "bond_lengths_ang": {"C": [1.33]}, "height_over_the_clean_face's_outermost_heavy_atom_ang": 3.0, "binding_energy_eV": {"r²SCAN": 689.02, "RPBE": 688.8, "PBEsol": 688.79}, "shifts": [{"from": "free Hhfac's F bonded to C (the mean of 6 such atoms, at 694.49 eV in r²SCAN, which lie from 694.41 to 694.63)", "eV": {"r²SCAN": -2.76, "RPBE": -2.83, "PBEsol": -2.75}, "initial-state_part_in_r²SCAN_eV": -1.05, "final-state_part_in_r²SCAN_eV": -1.71}], "in_r²SCAN": {"bader_charge_without_and_with_the_hole_e": [-0.67, 0.03], "species'_gain_of_bader_electrons_with_the_hole": 0.5, "range_of_the_like_atoms'_initial-state_shifts_from_this_one_eV": [-0.01, 0.15], "correction_for_the_hole's_images_already_included_eV": -0.08}}, {"line": "C 1s", "atom": "C7", "which_is": "C in C5H2F5O2, bonded to 3 F and C", "atoms_like_it_with_itself": 1, "bond_lengths_ang": {"F": [1.33, 1.33, 1.41], "C": [1.5]}, "height_over_the_clean_face's_outermost_heavy_atom_ang": 3.2, "binding_energy_eV": {"r²SCAN": 292.25, "RPBE": 291.87, "PBEsol": 291.91}, "shifts": [{"from": "free Hhfac's C bonded to 3 F and C (the one at 298.76 eV in r²SCAN, 1.32, 1.34, 1.35 and 1.54 Å from its heavy neighbours)", "eV": {"r²SCAN": -3.8, "RPBE": -3.83, "PBEsol": -3.74}, "initial-state_part_in_r²SCAN_eV": -1.12, "final-state_part_in_r²SCAN_eV": -2.68}], "in_r²SCAN": {"bader_charge_without_and_with_the_hole_e": [1.75, 0.71], "species'_gain_of_bader_electrons_with_the_hole": 0.82, "correction_for_the_hole's_images_already_included_eV": -0.02}}, {"line": "C 1s", "atom": "C8", "which_is": "C in C5H2F5O2, bonded to 2 F and C", "atoms_like_it_with_itself": 1, "bond_lengths_ang": {"F": [1.31, 1.33], "C": [1.34]}, "height_over_the_clean_face's_outermost_heavy_atom_ang": 3.4, "binding_energy_eV": {"r²SCAN": 288.75, "RPBE": 288.52, "PBEsol": 288.64}, "shifts": [{"from": "free Hhfac's C bonded to 3 F and C (the one at 299.11 eV in r²SCAN, 1.34, 1.34, 1.34 and 1.52 Å from its heavy neighbours)", "eV": {"r²SCAN": -7.65, "RPBE": -7.54, "PBEsol": -7.35}, "initial-state_part_in_r²SCAN_eV": -4.04, "final-state_part_in_r²SCAN_eV": -3.61}], "in_r²SCAN": {"bader_charge_without_and_with_the_hole_e": [1.05, 0.21], "species'_gain_of_bader_electrons_with_the_hole": 0.8, "correction_for_the_hole's_images_already_included_eV": -0.02}}, {"line": "Ti 2p3/2", "atom": "Ti9", "which_is": "surface Ti bonded to 5 N, and to F of the species", "atoms_like_it_with_itself": 1, "bond_lengths_ang": {"N": [2.03, 2.12, 2.12, 2.12, 2.12], "species F": [2.38]}, "height_over_the_clean_face's_outermost_heavy_atom_ang": -0.1, "binding_energy_eV": {"r²SCAN": 454.87, "RPBE": 454.86, "PBEsol": 454.87}, "shifts": [{"from": "the substrate's own line", "eV": {"r²SCAN": 0.14, "RPBE": 0.11, "PBEsol": 0.11}, "initial-state_part_in_r²SCAN_eV": 0.22, "final-state_part_in_r²SCAN_eV": -0.08}], "in_r²SCAN": {"bader_charge_without_and_with_the_hole_e": [1.86, 1.49], "correction_for_the_hole's_images_already_included_eV": 0.0}}, {"line": "Ti 2p3/2", "atom": "Ti10", "which_is": "surface Ti bonded to 5 N, and to F of the species", "atoms_like_it_with_itself": 1, "bond_lengths_ang": {"N": [2.11, 2.13, 2.13, 2.14, 2.25], "species F": [1.82]}, "height_over_the_clean_face's_outermost_heavy_atom_ang": 0.1, "binding_energy_eV": {"r²SCAN": 455.62, "RPBE": 455.54, "PBEsol": 455.53}, "shifts": [{"from": "the substrate's own line", "eV": {"r²SCAN": 0.89, "RPBE": 0.79, "PBEsol": 0.77}, "initial-state_part_in_r²SCAN_eV": 0.85, "final-state_part_in_r²SCAN_eV": 0.04}], "in_r²SCAN": {"bader_charge_without_and_with_the_hole_e": [2.04, 1.68], "correction_for_the_hole's_images_already_included_eV": 0.0}}, {"line": "Ti 2p3/2", "atom": "Ti11", "which_is": "surface Ti bonded to 5 N, and to O of the species", "atoms_like_it_with_itself": 2, "bond_lengths_ang": {"N": [2.06, 2.11, 2.11, 2.13, 2.14], "species O": [2.24]}, "height_over_the_clean_face's_outermost_heavy_atom_ang": -0.1, "binding_energy_eV": {"r²SCAN": 454.91, "RPBE": 454.9, "PBEsol": 454.9}, "shifts": [{"from": "the substrate's own line", "eV": {"r²SCAN": 0.18, "RPBE": 0.14, "PBEsol": 0.14}, "initial-state_part_in_r²SCAN_eV": 0.25, "final-state_part_in_r²SCAN_eV": -0.07}], "in_r²SCAN": {"bader_charge_without_and_with_the_hole_e": [1.88, 1.5], "range_of_the_like_atoms'_initial-state_shifts_from_this_one_eV": [0.0, 0.33], "correction_for_the_hole's_images_already_included_eV": 0.0}}], "agreement_of_the_functionals": {"shifts_whose_sign_they_agree_on": 11, "shifts_whose_sign_they_disagree_on": 0, "their_mean_span": "0.12 eV, or 3% of the shifts' mean size"}, "clean_face's_top_atoms'_binding_energies_in_r²SCAN_eV": ["Ti bonded to 5 N, 0.2 Å deep: 454.80", "Ti bonded to 6 N, 2.2 Å deep: 454.55"], "structure": {"about": "In Å, with z along the outward normal. The atoms with lines are numbered, and the rest of the species and the slab's nearest atoms follow.", "cell_ang": [[10.77, 0.0, 0.0], [0.0, 10.77, 0.0], [0.0, 0.0, 21.0]], "atoms": ["F1 0.00 0.00 0.00", "O2 -0.61 4.16 0.11", "C3 1.39 2.31 1.11", "F4 -2.80 1.99 0.28", "O5 1.77 3.21 0.13", "F6 -3.10 3.99 1.09", "C7 -2.32 2.92 1.23", "C8 2.30 1.40 1.47", "Ti9 -2.46 1.83 -2.07", "Ti10 0.03 0.16 -1.81", "Ti11 1.71 2.66 -2.04", "C -0.87 3.19 0.97", "C 0.03 2.34 1.53", "F 2.09 0.43 2.33", "F 3.52 1.32 0.94", "F -2.58 2.35 2.40", "H -0.31 1.59 2.23", "H 1.01 3.86 0.08", "N -2.45 1.83 -4.09", "N 1.69 2.66 -4.09", "Ti -0.81 4.33 -1.93", "N -0.38 2.23 -2.00", "N 2.12 0.59 -1.98", "N 3.78 3.08 -2.00", "N -2.05 -0.25 -2.00", "N -4.53 1.41 -1.98", "N -2.87 3.91 -1.99", "N 0.45 -1.92 -2.02", "N 1.29 4.76 -2.03", "N 0.03 0.18 -4.06", "Ti -4.51 1.42 -4.12", "Ti -2.83 3.90 -4.11", "Ti -2.01 -0.22 -4.11", "Ti -0.37 2.24 -4.09", "Ti 2.08 0.60 -4.11", "Ti 3.75 3.07 -4.12", "Ti 1.26 4.71 -4.12", "Ti 4.19 1.01 -2.10", "Ti -4.94 3.49 -2.12", "Ti -1.62 -2.31 -2.11", "Ti -4.12 -0.66 -2.11", "Ti 3.36 5.15 -2.12"]}, "run_times": ["the ground state of a slab in VASP, in PBEsol and then RPBE and then r²SCAN (119 atoms): 4,886 s on 16 vCPUs (AMD EPYC).", "a core hole of a slab in VASP, in PBEsol and then RPBE and then r²SCAN, 11 runs (119 atoms): 2,461 to 5,370 s each on 16 vCPUs (AMD EPYC, Intel Xeon)."]}